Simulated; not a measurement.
{"formula": "Sn5Te6", "space_group": "C2/m", "property": "surface energy and work function", "of": {"face": "(0 0 1)", "termination": "half a plane of Sn, with 3 Te at 1.78 Å beneath it as cut"}, "method": {"name": "r²SCAN+rVV10 on a slab", "program": "dft", "known_error": "In our r²SCAN tests, work functions were 0.2 eV too low on average and up to 0.7 (37 faces of 16 crystals), and five elements' mean surface energies within 21% of measurement; compounds' are untested."}, "notes": ["The surface stress is rough: in our test on one face of a metal, it went from 0.8 to 1.9 N/m with the mesh and the thickness.", "The cut leaves half of one plane on each side, and a face that ends in a whole plane can have very different values.", "The cut breaks 12.2 Sn–Te (3.05 to 3.13 Å) bonds per nm², for the two new faces together.", "The slab is bare and stoichiometric. A learned potential (PET-OMat) chose its cut and starting positions, from which r²SCAN+rVV10 relaxed it. A reconstruction may have been missed, and no other thickness was tried.", "The values leave out spin–orbit coupling."], "caution": "Some of these results are doubtful; see the notes after them.", "values": {"surface_energy_J_per_m2": 0.34, "work_function_eV": 4.54, "tensile_surface_stress_averaged_over_directions_N_per_m": 0.5, "outer_atoms_move_out_from_slab_middle_A": {"Sn": -0.23}}, "structure": {"cell": {"a": 7.529, "b": 13.087, "c": 7.614, "beta": 109.47}, "sites": [["Sn", "2a", 0, 0, 0], ["Sn", "4g", 0, 0.3253, 0], ["Sn", "4h", 0, 0.1609, 0.5], ["Te", "4i", 0.2528, 0, 0.7511], ["Te", "8j", 0.2454, 0.3352, 0.7455]], "relaxed_in": "r²SCAN+rVV10", "starting_structure": "a calculated one from the Alexandria database", "slab": {"atoms": 44, "thickness_A": 14.4, "surface_cell": {"a": 7.55, "b": 13.05, "gamma": 89.8}}}, "ground_state": {"method": "r²SCAN+rVV10", "program": "dft", "energy_above_hull_meV_per_atom": 14, "magnetic_order": "none"}, "notes_on_the_results": {"notes": ["The atoms of so soft a crystal can stay where the learned potential left them, with forces under the limit, so the outer atoms' moves are unsure.", "Another cut of this face gives 0.37 J/m², as the mean of its two sides."]}, "run_times": {"this_property": ["The learned potential PET-OMat, first guess at the structure, which DFT may not use (11 atoms): 11 s on 4 vCPUs (AMD EPYC).", "The learned potential PET-OMat, screening and relaxations of candidate slabs, 3 runs (at most 112 atoms): from 43 s (1 face) to 5.4 min (17 faces) on 16 vCPUs (AMD EPYC), summing to 6.9 min.", "r²SCAN+rVV10 relaxation in a fixed cell, 4 runs (cell with vacuum): from 26 s (22 atoms, 25 k-points, 6 steps) to 2.9 min (44 atoms, 12 k-points, 5 steps) on 16 vCPUs, summing to 5.2 min.", "r²SCAN+rVV10 single point, 8 runs: from 17 s (11 atoms, 640 k-points) to 3.2 min (44 atoms, 30 k-points, cell with vacuum) on 16 vCPUs, summing to 9.7 min.", "Together these used 5.8 vCPU-hours.", "These runs were for 4 cuts of its faces together."]}}